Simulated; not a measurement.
{"formula": "ZrO2", "space_group": "P2_1/c", "property": "a dopant's or impurity's charge states, levels and formation energy", "of": {"defect": "Gd on Zr's site"}, "series": ["Guests on Zr's site in ZrO2 (P2_1/c)", "Gd on Zr's site in different crystals"], "results": {"r²SCAN": {"method": {"name": "r²SCAN supercell at one k-point, searched from several starting structures in PBEsol, corrected for its size, and set against HSE06's band edges, with the energies of the states that are stable or nearly so from a larger supercell of 144 atoms, with the 4f electrons of Gd held in the core, as many as Gd³⁺ has", "program": "VASP 6.6.1 for the supercells and the alignment of the band edges, and our DFT code for the host's permittivities, gap in HSE06 and competing phases, with our own scripts for the search, the relaxations and the size correction", "known_error": "As it's run here, 23 levels of single acceptors were 0.20 eV from measured ones on average, or 48% of their mean depth, and mostly too deep. It gave no value for 1 more, which may be the harder ones. The tests of the method as it's run here weren't blind: the calculation, and our rules for which values count, were refined after results on those cases had been seen, though nothing was fitted to them. With earlier builds and no larger supercell, a blind test missed our pass mark on 15 acceptors, whose depths were 0.20 eV from measured ones on average (75% of the mean depth), and mostly too large. Any level at which the 4f shell of Gd gains or loses an electron is missing, and so is any charge that needs one. Formation energies were checked only for 8 interstitial 3d metals in Si, and were 0.43 eV (16%) from measured ones on average, and mostly too low.", "formation_energies": "They are VASP's, all raised by 0.28 eV, which is our DFT code's difference from it on single points at a charge of −1, each with its own elements. That is because VASP's PAW files here are lighter."}, "values": {"host_band_gap_in_HSE06_eV": 5.21, "stable_charges": [1, -1], "further_charges_may_be_stable": true, "transition_levels": [{"charges": "+1/-1", "above_valence_band_eV": 0.79, "below_conduction_band_eV": 4.42}], "formation_energy_with_fermi_level_at_valence_band_top_eV": {"-1": 2.79}, "formation_energy_with_fermi_level_in_mid_gap_eV": 0.19, "growth_for_these_energies": {"favours_the_defect": "most", "chemical_potentials_from_elements_at_0_K_eV": {"Gd": -7.91, "Zr": -9.04}, "in_equilibrium_with": ["O₂ gas at 1000 K and 1 bar", "solid Gd₄Zr₃O₁₂ (structure by analogy)"]}}, "bader_charges": {"method": "Bader's partition of r²SCAN's density in our DFT code, on VASP's structures and spins, in units of e. They are usually much smaller than formal charges.", "by_the_cell's_charge": {"+1": {"guest": 2.19, "atom_that_it_replaces": 2.69, "nearest_neighbours": [{"element": "O", "count": 7, "mean_charge": -1.18, "in_the_perfect_crystal": -1.35}]}, "−1": {"guest": 2.19, "atom_that_it_replaces": 2.69, "nearest_neighbours": [{"element": "O", "count": 7, "mean_charge": -1.35, "in_the_perfect_crystal": -1.35}]}}}, "second_code": {"method": "Our DFT code repeated the stable states in r²SCAN as single points on VASP's structures and spins, with its own PAW files and its own energies of the elements. It then searched each for a lower electronic state, with the spin free and the atoms held. The structures, the band edges, any change in a larger supercell and any hydrogen-like estimate are taken from the first calculation, so those aren't checked.", "levels_above_valence_band": {"(+1/−1)": {"VASP_eV": 0.79, "dft_eV": 0.8, "difference_as_percent_of_the_gap": 0.2}}, "formation_energy_from_the_elements_in_mid_gap": {"VASP_eV": 1.04, "dft_eV": 1.32, "difference_as_percent": 26.8}, "search_by_charge": {"+1": "It found no state more than 0.05 eV lower.", "−1": "It found no state more than 0.05 eV lower."}}}, "HSE06": {"method": {"name": "HSE06 supercell at one k-point, with the atoms relaxed from where r²SCAN left them after a search in PBEsol, and corrected for its size, with r²SCAN's changes of energy in a larger supercell of 144 atoms, with the 4f electrons of Gd held in the core, as many as Gd³⁺ has", "program": "Our DFT code, after the semilocal runs in VASP 6.6.1, with our own scripts for the search, the relaxations and the size correction", "known_error": "As it's run here, 22 levels of single acceptors were 0.12 eV from measured ones on average, or 29% of their mean depth. It gave no value for 2 more, which may be the harder ones. The tests of the method as it's run here weren't blind: the calculation, and our rules for which values count, were refined after results on those cases had been seen, though nothing was fitted to them. Any level at which the 4f shell of Gd gains or loses an electron is missing, and so is any charge that needs one."}, "values": {"host_band_gap_eV": 5.29, "stable_charges": [1, -1], "transition_levels": [{"charges": "+1/-1", "above_valence_band_eV": 0.9, "below_conduction_band_eV": 4.39}], "further_charges_may_be_stable": true}}, "DD-RSH-CAM": {"method": {"name": "DD-RSH-CAM supercell at one k-point, with the atoms relaxed from where r²SCAN left them after a search in PBEsol, and corrected for its size, with r²SCAN's changes of energy in a larger supercell of 144 atoms, with the 4f electrons of Gd held in the core, as many as Gd³⁺ has", "program": "Our DFT code, after the semilocal runs in VASP 6.6.1, with our own scripts for the search, the relaxations and the size correction", "known_error": "As it's run here, 20 levels of single acceptors were 0.53 eV from measured ones on average, or 122% of their mean depth, and mostly too deep. We count that as a miss. It gave no value for 4 more, which may be the harder ones. The tests of the method as it's run here weren't blind: the calculation, and our rules for which values count, were refined after results on those cases had been seen, though nothing was fitted to them. Any level at which the 4f shell of Gd gains or loses an electron is missing, and so is any charge that needs one."}, "values": {"host_band_gap_eV": 6.33, "stable_charges": [1, -1], "transition_levels": [{"charges": "+1/-1", "above_valence_band_eV": 1.58, "below_conduction_band_eV": 4.75}], "further_charges_may_be_stable": true}}}, "formation_energy_from_the_elements_in_mid_gap": {"about": "The guest comes from its element at 0 K, and any atom that it replaces returns to its own, so no compound limits their chemical potentials. The Fermi level is in the middle of HSE06's gap, and each method has its own lowest charge there. The elements have r²SCAN's structures and magnetic orders in each method, but for weak moments and moves worth under 0.05 eV, and any change that r²SCAN found in a larger supercell is added in each. Unless it's noted otherwise, the r²SCAN and rev-vdW-DF2 values are VASP's, shifted by our DFT code's difference from it on single points in r²SCAN. The HSE06 value comes from the same code and supercells as its levels, with no dispersion forces. The rev-vdW-DF2 value comes from single points in VASP on r²SCAN's structures and spins, at each charge within 0.5 eV of the lowest in r²SCAN. HSE06's and rev-vdW-DF2's formation energies haven't been checked against measurements. HSE06's value rests on elemental Zr, and a hybrid is poorly suited to a metal with partly filled d bands. The shift of VASP's values is 0.28 eV upwards. The 4f electrons of Gd are held in the core, in the metal too, which may move all these values alike by some tenths of an eV.", "r²SCAN": {"program": "VASP, shifted towards our DFT code", "charge": -1, "energy_eV": 1.32}, "HSE06": {"program": "our DFT code", "charge": -1, "energy_eV": 1.34, "by_charge_with_fermi_level_at_valence_band_top_eV": {"+1": 2.18, "−1": 3.98}}, "rev-vdW-DF2": {"program": "VASP, shifted towards our DFT code", "charge": -1, "energy_eV": 1.2}, "agreement": {"on_the_sign": "they agree", "spread_eV": 0.14, "spread_as_percent_of_the_mean_size": 11}}, "explaining_quantities": {"about": "These are for the first supercell, and the charges that came out stable, except those whose energy is only an estimate. Each functional relaxes from the last one's structure, and stops once it's predicted to gain under 8 meV more (16 in r²SCAN, after its first step), so distances may be a few hundredths of an Å off its own minimum, or still the last one's. One k-point can split bonds that should be equal, by as much as 6% for a soft centre in a narrow gap, and so a splitting of that size doesn't show a real distortion. A guest's move off its site may be false too. Orbitals are Kohn–Sham ones at the supercell's one k-point, which misses the band edges, and count from that functional's own valence-band top with no correction for the cell's charge, so they aren't transition levels. The nearest atoms needn't all be bonded.", "host_band_edges_on_r²SCAN's_structure_with_the_mean_potentials_aligned": {"r²SCAN": {"valence_band_top_eV": 0.0, "conduction_band_bottom_eV": 4.15}, "HSE06": {"valence_band_top_eV": -0.7, "conduction_band_bottom_eV": 4.51}}, "host_static_permittivity_in_r²SCAN_principal_values": [16.5, 21.0, 22.8], "r²SCAN": {"moments_and_shares": "within VASP's atomic spheres", "nearest_atoms_of_the_replaced_atom_Å": {"O": [2.06, 2.07, 2.15, 2.16, 2.17, 2.26, 2.26]}, "by_charge": {"+1": {"no_atom_moved_in_this_functional": true, "nearest_atoms_Å": {"O": [2.19, 2.24, 2.3, 2.32, 2.33, 2.34]}, "guest_off_its_site_Å": 0.17, "largest_move_of_a_host_atom_Å": 1.37, "the_cell's_moment_μB": 0, "highest_filled_orbital": {"eV": -0.08, "percent_on_the_guest": 0}, "lowest_empty_orbital": {"eV": 3.64, "percent_on_the_guest": 1}}, "-1": {"no_atom_moved_in_this_functional": true, "nearest_atoms_Å": {"O": [2.19, 2.19, 2.26, 2.31, 2.31, 2.35, 2.36]}, "guest_off_its_site_Å": 0.04, "largest_move_of_a_host_atom_Å": 0.15, "the_cell's_moment_μB": 0, "highest_filled_orbital": {"eV": -0.01, "percent_on_the_guest": 0}, "lowest_empty_orbital": {"eV": 4.35, "percent_on_the_guest": 0}}}}, "HSE06": {"moments_and_shares": "Hirshfeld's and Voronoi's, in our DFT code", "nearest_atoms_of_the_replaced_atom_Å": {"O": [2.06, 2.06, 2.15, 2.15, 2.17, 2.26, 2.27]}, "by_charge": {"+1": {"nearest_atoms_Å": {"O": [2.21, 2.26, 2.31, 2.32, 2.34, 2.34]}, "guest_off_its_site_Å": 0.18, "largest_move_of_a_host_atom_Å": 1.38, "the_cell's_moment_μB": 0, "highest_filled_orbital": {"eV": -0.09, "percent_on_the_guest": 0}, "lowest_empty_orbital": {"eV": 5.2, "percent_on_the_guest": 1}}, "-1": {"nearest_atoms_Å": {"O": [2.21, 2.21, 2.27, 2.32, 2.32, 2.37, 2.37]}, "guest_off_its_site_Å": 0.05, "largest_move_of_a_host_atom_Å": 0.17, "the_cell's_moment_μB": 0, "highest_filled_orbital": {"eV": -0.03, "percent_on_the_guest": 0}, "lowest_empty_orbital": {"eV": 5.48, "percent_on_the_guest": 0}}}}, "DD-RSH-CAM": {"moments_and_shares": "Hirshfeld's and Voronoi's, in our DFT code", "nearest_atoms_of_the_replaced_atom_Å": {"O": [2.05, 2.07, 2.14, 2.14, 2.16, 2.27, 2.29]}, "by_charge": {"+1": {"nearest_atoms_Å": {"O": [2.22, 2.27, 2.31, 2.32, 2.33, 2.35]}, "guest_off_its_site_Å": 0.19, "largest_move_of_a_host_atom_Å": 1.38, "the_cell's_moment_μB": 0, "highest_filled_orbital": {"eV": -0.08, "percent_on_the_guest": 0}, "lowest_empty_orbital": {"eV": 6.26, "percent_on_the_guest": 2}}, "-1": {"nearest_atoms_Å": {"O": [2.21, 2.21, 2.28, 2.32, 2.32, 2.38, 2.39]}, "guest_off_its_site_Å": 0.06, "largest_move_of_a_host_atom_Å": 0.18, "the_cell's_moment_μB": 0, "highest_filled_orbital": {"eV": -0.02, "percent_on_the_guest": 0}, "lowest_empty_orbital": {"eV": 6.53, "percent_on_the_guest": 0}}}}}, "structure": {"host": {"relaxed_in": "r²SCAN", "relaxed_by": "our DFT code", "cell": {"a": 5.153, "b": 5.225, "c": 5.33, "beta": 99.41}, "sites": [["Zr", "4e", 0.2239, 0.0421, 0.2903], ["O", "4e", 0.0504, 0.7427, 0.5221], ["O", "4e", 0.4311, 0.167, 0.6554]], "starting_structure": "a measured one from the Crystallography Open Database"}, "defect_in_r²SCAN": {"supercell_vectors_Å": [[6.014, -5.225, -5.27], [6.014, 5.225, -5.27], [3.43, 0.0, 10.51]], "the_16_nearest_atoms_from_the_guest_by_charge_Å": {"+1": [["O", 1.99, -0.87, 0.28], ["O", -0.7, -1.45, -1.5], ["O", -1.12, -1.45, 1.28], ["O", -0.96, 1.26, -1.67], ["O", 1.09, 1.95, 0.64], ["O", -1.6, 1.3, 1.09], ["O", 1.05, 1.03, 1.82], ["Zr", -2.22, -2.49, -0.4], ["Zr", 2.71, -0.34, 2.2], ["Zr", -2.67, -0.31, 2.28], ["Zr", -2.15, 2.77, -0.38], ["Zr", -1.74, -0.3, -3.06], ["Zr", -0.42, 2.42, 2.58], ["O", -3.42, -0.99, 0.38], ["O", 1.32, -1.69, 2.91], ["Zr", 0.39, 2.42, -2.76]], "-1": [["O", 1.87, -1.09, 0.35], ["O", 1.21, 1.67, -0.74], ["O", -0.73, -1.54, -1.49], ["O", 0.8, 0.72, 2.04], ["O", -1.64, 1.22, 1.07], ["O", -1.16, -1.6, 1.26], ["O", -1.19, 1.13, -1.7], ["Zr", 2.5, -0.41, 2.23], ["Zr", -2.25, -2.59, -0.42], ["Zr", 0.44, 2.22, -2.62], ["Zr", -0.42, 2.2, 2.65], ["Zr", -2.22, 2.65, -0.4], ["Zr", -2.66, -0.39, 2.22], ["Zr", -1.8, -0.4, -3.04], ["O", -3.41, -1.03, 0.28], ["O", 2.16, -1.92, -2.33]]}}}, "notes": {"on all the methods": ["Charges from +1 to −1 were calculated, in a supercell of 72 atoms whose images lie 9.6 Å apart. There, at one mean-value k-point, away from Γ, VASP relaxed 61 defect structures with PBEsol, and then, with r²SCAN, the best at each charge that the defect held. A relaxation stops, often at its first step in the second functional, once it is predicted to gain under 4 meV more in the first or 8 meV in the second (16 after its first step), and that gain is counted. One that runs out of steps may have up to 50 meV left. The size correction (after Kumagai and Oba) uses a static permittivity of 17 to 23 by axis. Of the structures in PBEsol, 16 began from random distortions, at charges of +1 and −1, and twelve of these came to no usable end. Where PBEsol left other forms near the best there, the lowest few were relaxed in r²SCAN too. Last, at +1, 16 in PBEsol began with two of the host's O atoms joined. That stage found no clearly lower state that is counted.", "The 4f electrons of Gd are held in the core, so any band edge, level or trapping that they would bring is left out.", "This Gd has no valence electron left to give once the defect's charge is −1, so at +1 the further holes are on the host's atoms.", "Only the nearest neighbours are listed, so longer bonds may be left out.", "Every value leaves out spin–orbit coupling, which in r²SCAN hardly changes the host's gap.", "The host was relaxed with its symmetry kept. On a coarser k-mesh that both codes took, VASP's gap with the supercell's PAW files differs from our DFT code's in HSE06 by +0.003 eV (+0.1%), and in DD-RSH-CAM by +0.014 eV (+0.2%).", "DD-RSH-CAM's share of exact exchange comes from the electronic permittivity in r²SCAN, and wasn't made self-consistent. Fitted to the screening in the random-phase approximation on r²SCAN's bands, its inverse range is 1.47 Å⁻¹.", "The search can still miss a lower structure. In 91 settled defects of a random sample, twelve further random starting structures at each charge that they held lowered the least energy at some Fermi level by over 0.1 eV in 11, in r²SCAN's first supercell. The median of those falls was 0.4 eV (17% of the gap), and the largest 1.9 eV. Counting unstable charges too, 27 of 424 states fell by over 0.1 eV. This record's values include no such further random structures.", "To scale any error here, 0.1 eV is 1.9% of this crystal's gap in HSE06. The tests and other runs of ours that the methods' notes cite mostly used earlier builds of the programs."], "on r²SCAN": ["Aligned by the mean electrostatic potential, HSE06's valence-band top lies 0.70 eV below r²SCAN's, and its conduction-band bottom 0.36 eV above r²SCAN's, whose gap is 4.15 eV with the supercell's settings. Unless it is said below, a deep level stays put while those edges move, so its depth changes by that edge's shift.", "With r²SCAN, VASP also relaxed the states that are stable or nearly so in a larger supercell, of 144 atoms whose images lie 12.5 Å apart, and corrected them likewise. That changed their energies by +0.08 eV at +1, −0.02 eV at 0 with the hole trapped and −0.02 eV at −1. The results include those changes, while the structures and the relaxation that follows a capture are the first cell's. Any other charge takes the change of the nearest one that was repeated without a trapped carrier. Counting from the valence-band top, the first cell alone gave (+1/−1) at 0.84 eV.", "The level (+1/−1) takes more than one electron at once, but there the charge 0 lies 0.09 eV higher with its hole self-trapped (and its self-interaction taken out), so near that a negative U isn't shown.", "At a charge of −1, it has 7 O at 2.19 to 2.36 Å, where Zr had 7 O at 2.05 to 2.27 Å. At a charge of +1, it has 7 O at 2.19 to 2.34 Å, where Zr had 7 O at 2.05 to 2.27 Å, and one O atom has moved 1.4 Å off its site, and two O have formed a bond of 1.50 Å.", "The following capture's numbers are only for information, and aren't settled, since one of its two states is never stable. At a charge of 0 the defect can capture an electron from the conduction-band bottom, which frees 4.51 eV. The atoms then move, by 2.2 amu^½ Å in mass-weighted distance, and give 1.01 eV to phonons, so the emission peaks at 3.50 eV. Of that relaxation, 0.32 eV is the correction for the cell's size, mostly for the ions' polarisation beyond it. The motion and its forces are only those within the cell. By the forces that set off that motion, the phonons' mean energy is 52 meV, and so the Huang–Rhys factor is 19. That makes the band 0.54 eV wide at half its height in the cold, and 0.62 eV at 300 K. The two states' parabolas cross 3.0 eV up, which is the classical barrier to capture without light. Any error in HSE06's gap passes into these energies. This capture is at the level (0/−1), 0.70 eV above the valence-band top and 4.51 eV below the conduction-band bottom. That isn't among the levels above, since the state at a charge of 0 misses being stable by 0.09 eV where it comes nearest. In that state the hole traps itself. 66% of its orbital is on one O, with 10% on another O nearby. The first O's 2 bonds to Zr, of 2.00 to 2.10 Å, lengthen by 0.11 Å, and its bond to Gd, of 2.19 Å, lengthens by 0.08 Å.", "With the Fermi level at the valence-band top, the formation energy is 2.10 eV at a charge of 0. By these runs that charge is never stable.", "O₂ is taken as no richer than at 1000 K and 1 bar, and all else is at 0 K. With the Fermi level less than 2.41 eV below the conduction-band bottom its energy is below zero, so it would form until it had pushed the Fermi level back.", "HSE06 often makes so wide a gap too narrow, by a few tenths of an eV or, in the widest, by over 2 eV, so levels may lie further from one edge or both than is given, and one just inside the true gap may be missed. The edges' error also passes into the formation energies of charged states, and of those with a shallow or localised carrier.", "The chemical potentials rest on energies at 0 K in r²SCAN, by our DFT code, of the elements, the host and any competing phases, each relaxed within its symmetry and searched for lower magnetic states in small cells. Those phases were picked from lists of known and predicted crystals by earlier calculations and learned potentials' estimates, so one may have been missed. Unmeasured cells that seem to be only the host with a little of the guest weren't counted.", "The potentials depend on a compound of which our lists have no measured structure. If it isn't really so stable, the defect would usually cost less.", "In our DFT code's runs too the 4f electrons of Gd were held in the core, which can put a potential that is counted from the metal some tenths of an eV off.", "Between the charges +1 and −1 this Gd's Bader charge changes by only 0.01 e, so the carriers that make that difference probably lie mostly on the host's atoms."], "on HSE06": ["Our DFT code then relaxed the perfect cell and three of the defect's structures in HSE06, on the same lattice. The perfect cell's atoms moved by up to 0.01 Å, which gained 0.04 eV, and the defect's structures were given the same moves beforehand. The valence-band top and the gap of 5.29 eV are HSE06's by our DFT code for the crystal's own cell, whose atoms were relaxed likewise, but on a k-mesh and with its symmetry kept. That widened the gap by 0.08 eV.", "At each structure's end our DFT code searched for a lower electronic state, with the net spin free. The atoms were held in that search, so it can miss a state that is lower only once they have moved. For the states that count it found none more than 0.03 eV lower.", "With r²SCAN, VASP also relaxed the states that are stable or nearly so in a larger supercell, of 144 atoms whose images lie 12.5 Å apart, and corrected them likewise. That changed their energies by +0.08 eV at +1, −0.02 eV at 0 and −0.02 eV at −1. HSE06 wasn't run in that cell, and its energies at those charges are given the same changes. Any other charge takes the change of the nearest one that was repeated without a trapped carrier. Where its own hole is spread and not trapped, that state takes the change of the one without it.", "As the Fermi level rises through the gap, the defect's charge goes from +1 to −1. (+1/−1) lies 0.90 eV above the valence-band top and 4.39 eV below the conduction-band bottom. It takes more than one electron at once (negative U), and there the charge 0 lies 0.42 eV higher.", "Counting from the valence-band top, the study from r²SCAN's energies, in HSE06's gap of 5.21 eV on r²SCAN's structure, has (+1/−1) at 0.79 eV.", "At a charge of −1, it has 7 O at 2.21 to 2.37 Å, where Zr had 7 O at 2.05 to 2.27 Å. At a charge of +1, it has 7 O at 2.20 to 2.34 Å, where Zr had 7 O at 2.05 to 2.27 Å, and one O atom has moved 1.4 Å off its site, and two O have formed a bond of 1.45 Å.", "The defect's own relaxation in HSE06 gained 0.06 eV at +1, 0.03 eV at 0 and 0.02 eV at −1.", "The following capture's numbers are only for information, and aren't settled, since one of its two states isn't counted as stable. At a charge of 0 the defect can capture an electron from the conduction-band bottom, which frees 4.80 eV. Of that relaxation, 0.35 eV is the correction for the cell's size, mostly for the ions' polarisation beyond it. The motion and its forces are only those within the cell. By the forces that set off that motion, the phonons' mean energy is 51 meV, and so the Huang–Rhys factor is 24. That makes the band 0.59 eV wide at half its height in the cold, and 0.68 eV at 300 K. The two states' parabolas cross 2.6 eV up, which is the classical barrier to capture without light. Any error in HSE06's gap passes into these energies. This capture is at the level (0/−1), 0.48 eV above the valence-band top and 4.80 eV below the conduction-band bottom. That isn't among the levels above, since the state at a charge of 0 misses being stable by 0.42 eV where it comes nearest. In that state, with one unpaired electron and 74% of the atoms' spin on one O, it has 7 O at 2.20 to 2.37 Å, where Zr had 7 O at 2.05 to 2.27 Å.", "HSE06 often makes so wide a gap too narrow, by a few tenths of an eV or, in the widest, by over 2 eV, so levels may lie further from one edge or both than is given, and one just inside the true gap may be missed.", "The search didn't go past a charge of +1, at which two O are bonded to each other. Such a state can often take a further hole, so a higher charge may be stable."], "on DD-RSH-CAM": ["Our DFT code then relaxed the perfect cell and three of the defect's structures in DD-RSH-CAM, on the same lattice. The perfect cell's atoms moved by up to 0.06 Å, which gained 0.17 eV, and the defect's structures were given the same moves beforehand. The valence-band top and the gap of 6.33 eV are DD-RSH-CAM's by our DFT code for the crystal's own cell, whose atoms were relaxed likewise, but on a k-mesh and with its symmetry kept. That widened the gap by 0.17 eV. DD-RSH-CAM's share of exact exchange falls from 100% at short range to 21% at long range, which is the inverse of the crystal's electronic permittivity, and is half way between at 0.3 Å. Where a band edge is made of d levels whose shell isn't full, DD-RSH-CAM's gap can be far too wide: by 1 to 3 eV in the monoxides from MnO to NiO (Liu et al., 2020, J. Phys.: Condens. Matter 32, 015502). In our tests it is 0.7 eV too wide in TiO₂, whose shell is empty, and in LiCoO₂, whose cobalt has no moment, it is 6.5 eV where HSE06 gives 4.2.", "At each structure's end our DFT code searched for a lower electronic state, with the net spin free. The atoms were held in that search, so it can miss a state that is lower only once they have moved. For the states that count it found none more than 0.03 eV lower.", "With r²SCAN, VASP also relaxed the states that are stable or nearly so in a larger supercell, of 144 atoms whose images lie 12.5 Å apart, and corrected them likewise. That changed their energies by +0.08 eV at +1, −0.02 eV at 0 and −0.02 eV at −1. DD-RSH-CAM wasn't run in that cell, and its energies at those charges are given the same changes. Any other charge takes the change of the nearest one that was repeated without a trapped carrier. Where its own hole is spread and not trapped, that state takes the change of the one without it.", "As the Fermi level rises through the gap, the defect's charge goes from +1 to −1. (+1/−1) lies 1.58 eV above the valence-band top and 4.75 eV below the conduction-band bottom. It takes more than one electron at once (negative U), and there the charge 0 lies 0.23 eV higher.", "Counting from the valence-band top, the study from r²SCAN's energies, in HSE06's gap of 5.2 eV, has (+1/−1) at 0.79 eV. That puts (+1/−1) 4.42 eV below HSE06's conduction-band bottom.", "At a charge of −1, it has 7 O at 2.21 to 2.39 Å, where Zr had 7 O at 2.05 to 2.30 Å. At a charge of +1, it has 7 O at 2.20 to 2.35 Å, where Zr had 7 O at 2.05 to 2.30 Å, and one O atom has moved 1.4 Å off its site, and two O have formed a bond of 1.44 Å.", "The defect's own relaxation in DD-RSH-CAM gained 0.08 eV at +1, 0.09 eV at 0 and 0.04 eV at −1.", "The following capture's numbers are only for information, and aren't settled, since one of its two states isn't counted as stable. At a charge of 0 the defect can capture an electron from the conduction-band bottom, which frees 4.98 eV. The atoms then move, by 2.8 amu^½ Å in mass-weighted distance, and give 1.39 eV to phonons, so the emission peaks at 3.59 eV. Of that relaxation, 0.35 eV is the correction for the cell's size, mostly for the ions' polarisation beyond it. The motion and its forces are only those within the cell. By the forces that set off that motion, the phonons' mean energy is 51 meV, and so the Huang–Rhys factor is 27. That makes the band 0.63 eV wide at half its height in the cold, and 0.72 eV at 300 K. The two states' parabolas cross 2.3 eV up, which is the classical barrier to capture without light. Any error in DD-RSH-CAM's gap passes into these energies. This capture is at the level (0/−1), 1.35 eV above the valence-band top and 4.98 eV below the conduction-band bottom. That isn't among the levels above, since the state at a charge of 0 misses being stable by 0.23 eV where it comes nearest. In that state, with one unpaired electron and 83% of the atoms' spin on one O, it has 7 O at 2.20 to 2.38 Å, where Zr had 7 O at 2.05 to 2.30 Å.", "The search didn't go past a charge of +1, at which two O are bonded to each other. Such a state can often take a further hole, so a higher charge may be stable."]}, "run_times": ["HSE06 single point, with a search for lower states, in our DFT code (72 atoms): 295 s on 8 vCPUs (AMD EPYC).", "HSE06 relaxation, with a search for lower states, in our DFT code (72 atoms): 188 s on 8 vCPUs (AMD EPYC).", "HSE06 band edges of the host in our DFT code (12 atoms): 12 s on 16 vCPUs (AMD EPYC).", "HSE06 relaxation of the host's own cell in our DFT code (12 atoms): 41 s on 8 vCPUs (AMD EPYC).", "HSE06 band edges of the host in our DFT code (12 atoms): 31 s on 8 vCPUs (Intel Xeon).", "HSE06 relaxation, with a search for lower states, in our DFT code, 3 runs (72 atoms): 18 to 24 s each on one H200.", "DD-RSH-CAM single point, with a search for lower states, in our DFT code (72 atoms): 439 s on 8 vCPUs (AMD EPYC).", "DD-RSH-CAM relaxation, with a search for lower states, in our DFT code (72 atoms): 479 s on 8 vCPUs (AMD EPYC).", "DD-RSH-CAM band edges of the host in our DFT code (12 atoms): 20 s on 16 vCPUs (AMD EPYC).", "DD-RSH-CAM relaxation of the host's own cell in our DFT code (12 atoms): 230 s on 8 vCPUs (Intel Xeon).", "DD-RSH-CAM band edges of the host in our DFT code (12 atoms): 51 s on 8 vCPUs (AMD EPYC).", "DD-RSH-CAM relaxation, with a search for lower states, in our DFT code, 3 runs (72 atoms): 27 to 37 s each on one H200.", "HSE06 single point, with a search for lower states, in our DFT code (72 atoms): 12 s on one H200.", "DD-RSH-CAM single point, with a search for lower states, in our DFT code (72 atoms): 12 s on one H200.", "HSE06 single point of a reference in our DFT code, 2 runs (2 atoms): 27 to 41 s each on 8 vCPUs (AMD EPYC).", "r²SCAN single point, with a search for lower states, in our DFT code, 3 runs (72 atoms): 35 to 43 s each on 8 vCPUs (AMD EPYC, Intel Xeon).", "r²SCAN single point of a reference in our DFT code, 2 runs (2 atoms): 6 to 8 s each on 8 vCPUs (AMD EPYC)."]}